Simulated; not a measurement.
{"formula": "Cd4Be3Si3O12Te", "space_group": "P-43n", "property": "band gap under pressure", "method": {"name": "r²SCAN, from cells of slightly less and more volume with the shape and atoms relaxed, at 0 K", "program": "dft", "known_error": "In our tests of r²SCAN on nine mostly stiff crystals without moments, the gap's dE/d ln V was on average 1.0 eV from the measured one and its dE/dP 7 meV per GPa, though a soft crystal's error per GPa can be many times that."}, "notes": ["The slopes leave out spin–orbit coupling, which can change them.", "The remaining notes are on the crystal's structure and ground state.", "The gap in r²SCAN is typically 20 to 30% too narrow, by our tests.", "With spin–orbit coupling a gap in r²SCAN is usually too narrow, so it needn't be nearer the real one than the gap without."], "caution": "The crystal's structure or ground state is in some doubt; see the notes after the results.", "values": {"gap_slope_with_pressure_meV_per_GPa": 44.6, "gap_slope_with_log_volume_eV": -5.41, "least_direct_gap_slope_with_log_volume_eV": -5.51, "hydrostatic_bulk_modulus_GPa": 121}, "structure": {"cell": {"a": 8.591}, "sites": [["Cd", "8e", 0.1857, 0.1857, 0.1857], ["Be", "6c", 0.25, 0.5, 0], ["Si", "6d", 0.25, 0, 0.5], ["O", "24i", 0.0626, 0.3538, 0.6464], ["Te", "2a", 0, 0, 0]], "relaxed_in": "r²SCAN", "starting_structure": "a calculated one from the Materials Project"}, "ground_state": {"method": "r²SCAN", "program": "dft", "energy_above_hull_meV_per_atom": 0, "band_gap_eV": 3.47, "band_gap_with_spin_orbit_eV": 3.36, "magnetic_order": "none"}, "notes_on_the_results": {"notes": ["With 2% less and more volume (steps of 0.02 in ln V), and the shape and atoms relaxed, the pressure changes by +2.53 and −2.33 GPa, which is a bulk modulus of 121 GPa.", "The r²SCAN gap changes by +107 meV when squeezed and by −109 meV when stretched, so dE/d ln V is −5.41 eV and dE/dP is 44.6 meV per GPa.", "The least direct gap changes by +109 meV when squeezed and by −111 meV when stretched, so its dE/d ln V is −5.51 eV and its dE/dP is 45.4 meV per GPa.", "The remaining notes are on the crystal's structure and ground state.", "The ground state's band edges weren't searched for again with spin–orbit coupling, so its gap with that may be too wide."]}, "run_times": {"this_property": ["r²SCAN relaxation in a fixed cell, 3 runs (46 atoms, 54 k-points): from 21 s (2 steps) to 44 s (4 steps) on 16 vCPUs (AMD EPYC), summing to 98 s.", "r²SCAN single point with band energies, 3 runs (46 atoms, 3×3×3 k-mesh, bands at 6 k-points): 10 to 11 s each on 16 vCPUs (AMD EPYC), summing to 32 s.", "Together these used 35 vCPU-minutes."]}}